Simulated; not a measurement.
{"formula": "SrMn2As2", "space_group": "P-3m1", "property": "sound speeds, the Debye temperature, and rough estimates of the thermal conductivity", "method": {"name": "Christoffel's equation for sound, starting from the crystal as relaxed in vdW-DF3-opt2", "program": "VASP 6.6.1", "run_in": "vdW-DF3-opt2", "by_quantity": ["Debye temperature, longitudinal speed of sound, transverse speed of sound: vdW-DF3-opt2, from the elastic constants"], "in_general": "The elastic constants, from strained cells in the ground state's own method, give the speeds and the Debye temperature. Cahill's model gives the conductivity of a glass, and Slack's formula a rough one for the crystal, with no scattering calculated and the anharmonicity guessed from Poisson's ratio. In our test on 51 measured crystals, with r²SCAN's elastic constants, Slack's was typically off by a factor of 2.6, either way. The ground state's own program gives the stresses. Our own scripts fit the elastic constants to them, and apply the published formulas."}, "structure": {"cell": {"a": 4.172, "c": 7.206}, "sites": [["Sr", "1a", 0, 0, 0], ["Mn", "2d", "1/3", "2/3", 0.3894], ["As", "2d", "1/3", "2/3", 0.7243]], "relaxed_in": "vdW-DF3-opt2", "starting_structure": "a calculated one from the Materials Project"}, "values": {"longitudinal_sound_speed_of_a_polycrystal_in_km/s": 4.29, "shear_sound_speed_of_a_polycrystal_in_km/s": 2.52, "Debye_mean_of_the_sound_speeds_in_km/s": 2.77, "highest_sound_speed_in_any_direction_in_km/s": 4.71, "lowest_sound_speed_in_any_direction_in_km/s": 2.07, "acoustic_impedance_of_a_polycrystal_in_MRayl": 22.8, "Debye_temperature_from_the_elastic_constants_in_K": 295, "least_lattice_thermal_conductivity_at_300_K_by_Cahill's_model_in_W/(m_K)": 0.63, "lattice_thermal_conductivity_at_300_K_by_Slack's_formula_in_W/(m_K)": null}, "notes_on_the_results": {"notes": ["Sound, from the elastic constants by VASP's vdW-DF3-opt2: in a polycrystal 4.29 km/s lengthwise and 2.52 in shear, from a bulk modulus of 52.7 GPa, a shear modulus of 33.9 GPa and a density of 5.31 g/cm³. Its acoustic impedance is 22.8 MRayl.", "The three waves' speeds in km/s are 4.15, 3.01 and 2.07 along a; 4.60, 2.74 and 2.74 along c. Over all directions they range from 2.07 to 4.71.", "Debye temperature: 295 K, from a mean speed of 2.77 km/s, which is over the single crystal's directions and weights the slowest waves most.", "Cahill's model gives 0.63 W/(m K) at 300 K for the conductivity that its lattice would have as a glass, which is roughly the least that it could have.", "In vdW-DF3-opt2 it is a metal, whose electrons carry and scatter heat, so Slack's estimate is left out."]}, "run_times": {"this_calculation": ["The learned potential PET-OMat, finite-difference Hessian to precondition DFT's relaxation, 5 runs (5 atoms): 8 to 12 s each on 4 vCPUs (AMD EPYC), summing to 53 s.", "VASP, vdW-DF3-opt2 relaxation in a fixed cell for the elastic constants, 5 runs (5 atoms, 2,560 k-points, spin-polarised): from 15 min (4 steps) to 2.4 h (5 steps) on 16 vCPUs, summing to 9.2 h.", "Together these used 147 vCPU-hours."]}}